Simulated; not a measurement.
{"formula": "Cs3Rb2InBr6", "space_group": "C2/m", "property": "Bader charges", "method": {"name": "r²SCAN+rVV10, with Bader's analysis of the density", "program": "our DFT code", "known_error": "In our tests on over 100 crystals, our DFT code's and VASP's mean charges of an element differed by 0.01 e in the median, and by about 0.3 e at most, in perchlorates, where our DFT code's match a calculation with all the electrons."}, "notes": ["A Bader charge is not an oxidation state: in a salt it's usually smaller, and in an alloy it also counts how the atoms share the space.", "Our own script averages the atoms' charges, and gives any maximum of the density on a bond between two like atoms of a non-metal or metalloid to those atoms.", "The remaining notes are on the crystal's structure and ground state.", "The gap of a halide in r²SCAN+rVV10 is typically 25 to 35% too narrow, by our tests."], "structure": {"cell": {"a": 21.533, "b": 4.932, "c": 9.887, "beta": 103.56}, "sites": [["Cs", "2a", 0, 0, 0], ["Cs", "4i", 0.3333, 0, 0.6638], ["Rb", "4i", 0.3344, 0, 0.1671], ["In", "2c", 0, 0, 0.5], ["Br", "4i", 0.1601, 0, 0.5921], ["Br", "4i", 0.1704, 0, 0.076], ["Br", "4i", 0.497, 0, 0.2658]], "relaxed_in": "r²SCAN+rVV10", "starting_structure": "a calculated one from the Alexandria database"}, "values": {"mean_charges_e": {"Cs": 0.83, "Rb": 0.84, "In": 0.72, "Br": -0.81}, "mean_basin_volumes_Å3": {"Cs": 40.4, "Rb": 29.7, "In": 34.3, "Br": 47.1}}, "ground_state": {"method": "r²SCAN+rVV10", "program": "our DFT code", "energy_above_hull_meV_per_atom": 48, "magnetic_order": "none"}, "notes_on_the_results": {"notes": ["The basins leave out 3% of the cell, where the density is under 0.001 electrons per bohr³."]}, "run_times": {"this_property": ["Our DFT code, r²SCAN+rVV10 single point with Bader charges (12 atoms, 96 k-points): 12 s on 16 vCPUs (Intel Xeon)."]}}